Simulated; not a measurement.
{"formula": "Ti5Fe3", "space_group": "P4/mmm", "property": "electric field gradients and quadrupole couplings", "method": {"name": "r²SCAN", "program": "dft", "known_error": "In our tests on 74 crystals, none a known magnet or with a U, 83 quadrupole couplings lay typically 10% from the measured ones, but small ones can be far off, and in four salts with nearly degenerate d orbitals Fe's Mössbauer splittings were mostly 1.6 to 3 times too large."}, "notes": ["The gradients are for atoms at rest. Vzz is the tensor's principal value of largest size. A coupling is the size of eQVzz/h, for the isotope's tabulated quadrupole moment Q (Stone, IAEA, INDC(NDS)-0833, 2021). A site's number counts its element's sites in the structure's order.", "The gradients are those of the magnetic state, whose order, uneven filling of the orbitals or slight distortion can give a site a gradient or an asymmetry that the structure's symmetry forbids. Where it makes a site's atoms differ, the largest is given. An NQR line leaves out the hyperfine field of that order, which would split it.", "The remaining notes are on the crystal's structure and ground state.", "r²SCAN puts the magnetic metals Cr, Fe and Co too low in energy beside many of their compounds, so one that has been made can seem unstable, most of all where that element is among its competing phases."], "caution": "Some of these results are doubtful; see the notes after them.", "values": {"sites": {"Ti1": {"Vzz_1e21_V_per_m2": -0.14, "asymmetry": 0.0, "Vzz_axis": "along c", "isotope": "49Ti", "quadrupole_coupling_size_MHz": 0.839, "highest_NQR_line_MHz": 0.18}, "Ti2": {"Vzz_1e21_V_per_m2": 1.17, "asymmetry": 0.0, "Vzz_axis": "along c", "isotope": "49Ti", "quadrupole_coupling_size_MHz": 6.99, "highest_NQR_line_MHz": 1.5}, "Ti3": {"Vzz_1e21_V_per_m2": 0.97, "asymmetry": 0.0, "Vzz_axis": "along c", "isotope": "49Ti", "quadrupole_coupling_size_MHz": 5.77, "highest_NQR_line_MHz": 1.24}, "Fe1": {"Vzz_1e21_V_per_m2": 0.57, "asymmetry": 0.0}, "Fe2": {"Vzz_1e21_V_per_m2": -0.62, "asymmetry": 0.0}}}, "structure": {"cell": {"a": 2.965, "c": 12.467}, "sites": [["Ti", "1a", 0, 0, 0], ["Ti", "2g", 0, 0, 0.2338], ["Ti", "2h", 0.5, 0.5, 0.3833], ["Fe", "1b", 0, 0, 0.5], ["Fe", "2h", 0.5, 0.5, 0.1174]], "relaxed_in": "r²SCAN", "starting_structure": "a calculated one from the Alexandria database"}, "ground_state": {"method": "r²SCAN", "program": "dft", "energy_above_hull_meV_per_atom": 47, "magnetic_order": "ferromagnetic", "kind_of_order_is_decided_in_this_method": false}, "notes_on_the_results": {"notes": ["At Fe1 and Fe2, a coarser mesh of k-points may change the gradient by up to a quarter, or by 0.04 × 10²¹ V/m² where it is small.", "The remaining notes are on the crystal's structure and ground state.", "The magnetic order is undecided, since the lowest states are too close to rank with confidence. DFT often gives a metal weak moments that the real one lacks, so this one's may not be real."]}, "run_times": {"this_property": ["r²SCAN single point with electric field gradients, 2 runs (8 atoms, spin-polarised): 61 s (1,734 k-points) and 94 s (3,600 k-points) on 16 vCPUs (AMD EPYC)."]}}